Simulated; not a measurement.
{"formula": "MgSeO4", "space_group": "Pnma", "property": "point defect", "of": {"defect": "C on O's site", "site": ["O", "8d", 0.1247, 0.0467, 0.3281]}, "method": {"name": "HSE06 supercell at one k-point, with the atoms held where r²SCAN left them after a search in PBEsol, and corrected for its size", "program": "VASP 6.6.1, with our DFT code for the band gap and the permittivities, and pydefect 0.10.1 for the correction"}, "notes": ["The remaining notes are on the crystal's structure and ground state.", "The gap in r²SCAN is typically 20 to 30% too narrow, by our tests."], "caution": "Some of these results are doubtful; see the notes after them.", "values": {"host_band_gap_eV": 5.63, "stable_charges": [4, 2, 1, -2], "further_charges_may_be_stable": true, "transition_levels": [{"charges": "+4/+2", "above_valence_band_eV": 0.46, "below_conduction_band_eV": 5.17}, {"charges": "+2/+1", "above_valence_band_eV": 2.53, "below_conduction_band_eV": 3.1}, {"charges": "+1/-2", "above_valence_band_eV": 4.64, "below_conduction_band_eV": 0.99}]}, "structure": {"cell": {"a": 9.035, "b": 6.712, "c": 4.918}, "sites": [["Mg", "4a", 0, 0, 0], ["Se", "4c", 0.1808, 0.25, 0.4756], ["O", "4c", 0.1219, 0.25, 0.7941], ["O", "4c", 0.3644, 0.25, 0.4444], ["O", "8d", 0.1247, 0.0467, 0.3281]], "relaxed_in": "r²SCAN", "starting_structure": "a calculated one from the Materials Project"}, "ground_state": {"method": "r²SCAN", "program": "our DFT code", "energy_above_hull_meV_per_atom": 0, "magnetic_order": "none"}, "notes_on_the_results": {"notes": ["Charges from +4 to −2 were calculated, in a supercell of 96 atoms whose images lie 11.3 Å apart. There, at one mean-value k-point, away from Γ, VASP relaxed 25 defect structures with PBEsol, and then, with r²SCAN, the best at each charge that the defect held. A relaxation stops, often at its first step in the second functional, once it is predicted to gain under 4 meV more in the first or 8 meV in the second, and that gain is counted. One that runs out of steps may have up to 50 meV left. The size correction (after Kumagai and Oba) uses a static permittivity of 7.2 to 8.5 by axis. Of three sites it is on the one that is lowest at a charge of −2, by 0.48 and 0.59 eV in PBEsol. Its other charges were started only there, and on another site its levels may differ.", "VASP then ran HSE06 on seven of the defect's structures and on the perfect cell, with the atoms held. Those are the states that were stable in r²SCAN or might become so, and the hybrid hasn't tested any other charge. The valence-band top is the perfect cell's highest level, moved by r²SCAN's step from its k-point to the true top, and the gap of 5.6 eV is HSE06's by our DFT code.", "As the Fermi level rises through the gap, the defect's charge goes from +4 to +2, then +1, then −2. (+4/+2) lies 0.46 eV above the valence-band top and 5.17 eV below the conduction-band bottom. It takes more than one electron at once (negative U), and there the charge +3 lies 0.98 eV higher. (+2/+1) lies 2.53 eV above the valence-band top and 3.10 eV below the conduction-band bottom. (+1/−2) lies 4.64 eV above the valence-band top and 0.99 eV below the conduction-band bottom. It takes more than one electron at once (negative U), and there the charge 0 lies 0.12 eV higher and −1 lies 0.40 eV higher.", "Counting from the valence-band top, the study from r²SCAN's energies, in the same gap, has (+4/+2) at 0.51 eV; (+2/+1) at 2.50 eV; (+1/−2) at 4.43 eV.", "At a charge of −2, it has 1 O at 1.20 Å, where O had 1 Se at 1.63 Å and 1 Mg at 1.99 Å (of which 1 Mg is now 2.21 Å away and 1 Se is now 2.12 Å away), and lies 0.6 Å off the site, and one O atom has moved 1.9 Å towards the defect's site. At a charge of +1, with one unpaired electron and 75% of the atoms' spin on one Se and one O, it has 3 O at 1.24 to 1.37 Å, where O had 1 Se at 1.63 Å and 1 Mg at 1.99 Å (of which 1 Mg is now 3.06 Å away and 1 Se is now 2.84 Å away), and lies 1.4 Å off the site, and one O atom has moved 2.1 Å towards the defect's site. At a charge of +2, it has 3 O at 1.24 to 1.36 Å, where O had 1 Se at 1.63 Å and 1 Mg at 1.99 Å (of which 1 Mg is now 3.08 Å away and 1 Se is now 2.87 Å away), and lies 1.4 Å off the site, and one O atom has moved 1.8 Å towards the defect's site. At a charge of +4, it has 2 O at 1.16 Å, where O had 1 Se at 1.63 Å and 1 Mg at 1.99 Å (of which 1 Mg is now 2.97 Å away and 1 Se is now 3.07 Å away), and lies 0.9 Å off the site, and one O atom has moved 2.7 Å towards the defect's site.", "At a charge of −1, HSE06 leaves a force of 1.5 eV/Å, net of any in the perfect cell, on an atom of a localised state that misses being stable by 0.40 eV, so that state might gain up to some tenths of an eV by relaxing.", "No charge more positive than +4 was calculated, though it may reach one, so a level may be missing. Only the nearest neighbours are listed, so longer bonds may be left out.", "In the study in r²SCAN, the last hole at a charge of +4 is bound hardly more deeply, if at all, than one that traps itself in the perfect crystal, which gains 0.91 eV with its self-interaction avoided. So it may belong or pass to the host, and that charge may not be stable. HSE06 often makes so wide a gap too narrow, by a few tenths of an eV or, in the widest, by over 2 eV, so levels may lie further from one edge or both than is given, and one just inside the true gap may be missed.", "Another form of this crystal is 2 meV per atom lower, so this one may be unstable to a distortion that this supercell can't hold."], "on_the_method": {"known_error": "Only two deep acceptors' levels were checked, which were 0.06 and 0.13 eV deeper than measured."}}, "run_times": {"this_property": ["Our DFT code, r²SCAN single point (24 atoms, 36 k-points): 13 s on 4 vCPUs (AMD EPYC).", "Our DFT code, HSE06 single point with band energies (24 atoms, 16 k-points, bands at 2 k-points): 80 s on 16 vCPUs (AMD EPYC).", "Our DFT code, r²SCAN single point with band energies (24 atoms, 90 k-points, bands at 4 k-points): 21 s on 4 vCPUs (AMD EPYC).", "Our DFT code, r²SCAN DFPT Γ-point phonons, permittivity and Born charges with their ground state (24 atoms, 36 k-points, further k-points of its own for the field's response): 57 s on 16 vCPUs (AMD EPYC).", "pydefect, finite-size charge corrections, 35 runs: 2 to 4 s each on 4 vCPUs, summing to 99 s.", "Its runs, timed or not, include those on the perfect crystal, and the semilocal search for the defect's structures."]}}